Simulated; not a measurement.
{"formula": "AgSe2", "space_group": "Pa-3", "property": "plasma frequency and Fermi velocity", "method": {"name": "r²SCAN", "program": "The DFT code and BoltzTraP2 26.3.1", "known_error": "In our tests on 28 metals, its plasma frequencies missed the measured ones by 13% in the median and were mostly too high, most of all in the magnets Fe and FeSn, at 1.7 and 2.6 times the measured."}, "notes": ["BoltzTraP2 interpolated the bands from 121 irreducible k-points. The sums over the Fermi surface are at 300 K, without spin–orbit coupling. The plasma frequency is Drude's, unscreened. All electrons are taken to have one mean free path λ, which isn't calculated. Correlations that make electrons heavier are left out."], "values": {"plasma_frequency_eV": 3.97, "rms_fermi_velocity_1e5_m_per_s": 5.28, "resistivity_times_mean_free_path_1e-16_ohm_m2": 16.8}, "structure": {"cell": {"a": 6.518}, "sites": [["Ag", "4a", 0, 0, 0], ["Se", "8c", 0.3976, 0.3976, 0.3976]], "relaxed_in": "r²SCAN", "starting_structure": "a calculated one, made by putting other elements into a structure from the Materials Project or the Crystallography Open Database and relaxing it with the learned potential PET-OMat"}, "ground_state": {"method": "r²SCAN", "program": "dft", "energy_above_hull_meV_per_atom": 0, "magnetic_order": "none"}, "notes_on_the_results": {"notes": ["On their own k-mesh, these sums have 0.50 states per eV and atom at the Fermi level."]}, "run_times": {"this_property": ["r²SCAN single point with band energies (12 atoms, 250 k-points, bands at 22 k-points): 10 s on 4 vCPUs (AMD EPYC).", "r²SCAN single point with band energies, 4 runs (12 atoms, 250 k-points): from 9 s (bands at 48 k-points) to 28 s (bands at 320 k-points) on 16 vCPUs, summing to 76 s.", "BoltzTraP2, band interpolation and Boltzmann transport, 3 runs (12 atoms, 5 bands): from 4 s (22 irreducible k-points) to 6 s (121 irreducible k-points) on 4 vCPUs (AMD EPYC), summing to 14 s.", "Together these used 22 vCPU-minutes."]}}